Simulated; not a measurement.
{"formula": "KYb2F7", "space_group": "Cmmm", "property": "band gap", "method": {"name": "HSE06, without phonons or spin–orbit coupling", "program": "dft", "known_error": "We have no test on such magnets, and in our tests on 44 magnetic insulators of 3d metals HSE06 missed the measured gap by 0.7 eV on average."}, "notes": ["The least direct gap is taken within one spin.", "Spin–orbit coupling, which is left out, splits a partly filled f shell, and may change this gap markedly.", "Coordinates of k are in the reciprocal axes of the conventional cell.", "The remaining notes are on the crystal's structure and ground state.", "A real form can lie above another if it is made at high pressure or temperature. DFT can also misrank two forms, as r²SCAN puts rutile above anatase, and hcp Co above bcc.", "r²SCAN binds trivalent Yb too weakly, by about 0.6 eV for each Yb atom beyond its usual error, and divalent YbCl₂ by 0.4, in our tests against measurement. It also puts Yb's filled 4f levels too high, which narrows the gap of a compound of divalent Yb or closes it.", "r²SCAN can choose the wrong magnetic order, or give one to a crystal that really has none."], "caution": "The crystal's structure or ground state is in some doubt; see the notes after the results.", "structure": {"cell": {"a": 6.891, "b": 11.078, "c": 4.264}, "sites": [["K", "2a", 0, 0, 0], ["Yb", "4j", 0, 0.306, 0.5], ["F", "2c", 0.5, 0, 0.5], ["F", "4i", 0, 0.2907, 0], ["F", "8q", 0.1889, 0.1433, 0.5]], "relaxed_in": "r²SCAN", "starting_structure": "a measured one from the Crystallography Open Database"}, "values": {"band_gap_eV": 6.51, "gap_type": "indirect", "valence_top_at": "zone-boundary point k = (0, 1, 0)", "conduction_bottom_at": "zone-boundary point k = (0.5, 0.5, 0.5)", "least_direct_gap_eV": 6.59, "least_direct_gap_at": "zone-boundary point k = (0, 1, 0)", "band_gap_with_spin_orbit_eV": null}, "ground_state": {"method": "r²SCAN", "program": "dft", "energy_above_hull_meV_per_atom": 41, "band_gap_eV": 1.01, "band_gap_with_spin_orbit_eV": 0.84, "magnetic_order": "ferromagnetic", "kind_of_order_is_decided_in_this_method": false}, "notes_on_the_results": {"notes": ["Both edges belong to the minority spin.", "HSE06 with spin–orbit coupling isn't set up here for magnets. The change that the coupling makes in r²SCAN would leave a gap of 6.34 eV, but what it does to this partly filled shell there needn't hold in HSE06.", "The remaining notes are on the crystal's structure and ground state.", "The crystal's relaxation began in space group P2 with 10 atoms in the primitive cell, and ended within 0.03 Å of the higher symmetry of space group Cmmm.", "The crystal lies 41 meV per atom above another structure of this formula, one built by analogy with a form of KTm₂F₇, in space group C2/m, which is not calculated here and has a learned potentials' estimate. Such an estimate is often off by about 20 meV per atom. The estimate rests on a structure that a learned potential relaxed, and DFT didn't.", "One compound that might be among its lowest competing phases, KYbF₄ (space group P3_2, with 108 atoms in its primitive cell), went uncalculated, so the energy above the hull may be too low.", "The magnetic order is undecided, since the lowest states are too close to rank with confidence."]}, "run_times": {"this_property": ["HSE06 single point with band energies (10 atoms, 48 k-points, bands at 5 k-points, spin-polarised): 8.3 min on 16 vCPUs (AMD EPYC)."]}}